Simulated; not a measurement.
{"formula": "Ti3Ag", "space_group": "Pm-3n", "property": "relaxed structure and formation energy", "method": {"name": "r²SCAN", "program": "dft", "known_error": "On alloys and other crystals with few anions or none in our tests, it missed measured formation enthalpies by 0.05 eV per atom and volumes by 1.5% on average. Its competing phases and elements may have used any of our builds. Put on one zero, their energies agreed within 0.13 meV per atom in nine of ten, but about one magnetic run in fifty ended in another state."}, "notes": ["A learned potential took the relaxation's first steps, and DFT finished it. No distortion of lower symmetry was looked for, except any that an order of spins or orbitals brings, so the crystal may be unstable against one.", "The hull is built from a list of measured and predicted phases of these elements, in the same method. Most of those were relaxed by a learned potential and then loosely by DFT, which in a few left the potential's cell as it was.", "In our tests the cohesive energies of 22 transition metals missed by 0.4 eV per atom on average, and a compound carries its elements' errors in proportion.", "The states at the Fermi level are averaged over about 0.1 eV.", "The formation energy is relative to ω-Ti (lower in r²SCAN than its usual form) and fcc Ag."], "caution": "Some of these results are doubtful; see the notes after them.", "structure": {"cell": {"a": 5.127}, "sites": [["Ti", "6c", 0.25, 0, 0.5], ["Ag", "2a", 0, 0, 0]], "relaxed_in": "r²SCAN", "before_relaxation": {"source": "a calculated one from the Alexandria database", "space_group": "Pm-3n", "cell": {"a": 5.134}, "sites": [["Ti", "6c", 0.25, 0, 0.5], ["Ag", "2a", 0, 0, 0]]}}, "values": {"formation_energy_eV_per_atom": 0.025, "energy_above_hull_meV_per_atom": 58, "cohesive_energy_eV_per_atom": 4.21, "band_gap_eV": 0.0, "states_at_fermi_level_per_eV_per_atom": 1.05, "unenhanced_sommerfeld_coefficient_mJ_per_K2_per_mol_of_atoms": 2.47, "density_g_per_cm3": 6.2, "volume_Å3_per_atom": 16.85, "magnetic_order": "antiferromagnetic", "kind_of_order_is_decided_in_this_method": true, "net_moment_μB_per_formula_unit": 0.0, "dimensions_of_bonding": 3, "is_polar": false, "nearest_neighbours_Å": {"Ti–Ti": 2.56, "Ti–Ag": 2.87}, "neighbours": {"Ti": "10 Ti (2 at 2.56 and 8 at 3.14 Å) and 4 Ag at 2.87 Å", "Ag": "12 Ti at 2.87 Å [icosahedron]"}, "lowest_mixture_of_other_formulas": [{"formula": "Ti2Ag", "space_group": "I4/mmm", "share_of_atoms": 0.75, "formation_energy_eV_per_atom": -0.043, "structure_is_from": "the Materials Project"}, {"formula": "Ti", "share_of_atoms": 0.25}], "energy_above_that_mixture_meV_per_atom": 58}, "measured": ["Measured on Ti3Ag (P4/mmm): volume 17.31 Å³/atom (diffraction)."], "notes_on_the_results": {"notes": ["Another structure of this formula, one from Alexandria in space group P4/nmm, lies 1 meV per atom above the crystal, which counts as a tie, and its volume is about 2% larger.", "The relaxed crystal is itself among the listed phases, one built by analogy with a form of Ti₃Au.", "DFT often gives a metal weak moments that the real one lacks, so this one's may not be real.", "In its magnetic order, a distortion shifts atoms by up to 0.02 Å, which is averaged out in the structure that is given."]}, "run_times": {"relaxation_and_ground_state": ["The learned potential PET-MAD, first guess at the structure, which DFT may not use (8 atoms): 10 s on 4 vCPUs (AMD EPYC).", "r²SCAN single point, 11 runs: from 6 s (8 atoms, 256 k-points, light settings) to 62 s (8 atoms, 256 k-points, spin-polarised, light settings) on 4 vCPUs (Intel Xeon), summing to 4.2 min.", "r²SCAN single point, 4 runs (16 atoms, spin-polarised): from 11 s to 45 s (both of those: 128 k-points, light settings) on 16 vCPUs (Intel Xeon), summing to 1.8 min.", "r²SCAN relaxation, 3 runs (8 atoms, 250 k-points): from 11 s (4 steps) to 22 s (spin-polarised, 5 steps) on 4 vCPUs (Intel Xeon), summing to 55 s.", "r²SCAN relaxation, 2 runs (16 atoms, spin-polarised): 37 s (5×5×5 k-mesh, 6 steps) and 57 s (144 k-points, 5 steps) on 16 vCPUs (Intel Xeon).", "r²SCAN single point with band energies (16 atoms, 7×7×7 k-mesh, bands at 145 k-points, spin-polarised): 73 s on 16 vCPUs (Intel Xeon).", "Together these used 94 vCPU-minutes."]}}